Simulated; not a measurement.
{"formula": "Ti2CoAl", "space_group": "I4/mmm", "property": "plasma frequency and Fermi velocity", "method": {"name": "r²SCAN", "program": "The DFT code and BoltzTraP2 26.3.1", "known_error": "In our tests on 28 metals, its plasma frequencies missed the measured ones by 13% in the median and were mostly too high, most of all in the magnets Fe and FeSn, at 1.7 and 2.6 times the measured."}, "notes": ["BoltzTraP2 interpolated the bands from 234 irreducible k-points. The sums over the Fermi surface are at 300 K, without spin–orbit coupling. The plasma frequency is Drude's, unscreened. All electrons are taken to have one mean free path λ, which isn't calculated. Correlations that make electrons heavier are left out.", "These are the figures of the magnetic order that is given, and can change much with that order.", "The remaining notes are on the crystal's structure and ground state.", "r²SCAN puts the magnetic metals Cr, Fe and Co too low in energy beside many of their compounds, so one that has been made can seem unstable, most of all where that element is among its competing phases.", "r²SCAN can give a metal moments that are too large, or that the real one lacks, and can choose the wrong order."], "values": {"plasma_frequency_eV": 2.29, "rms_fermi_velocity_1e5_m_per_s": 2.11, "resistivity_times_mean_free_path_1e-16_ohm_m2": 21.8, "lowest_plasma_frequency_eV": 1.87, "highest_plasma_frequency_eV": 2.47, "resistivity_times_mean_free_path_along_best_axis_1e-16_ohm_m2": 18.8, "resistivity_times_mean_free_path_along_worst_axis_1e-16_ohm_m2": 31.9, "spin_polarisation_of_current_percent": 27}, "structure": {"cell": {"a": 4.125, "c": 13.708}, "sites": [["Ti", "4c", 0, 0.5, 0], ["Ti", "4e", 0, 0, 0.1447], ["Co", "4d", 0, 0.5, 0.25], ["Al", "4e", 0, 0, 0.355]], "relaxed_in": "r²SCAN", "starting_structure": "a calculated one from the Alexandria database"}, "ground_state": {"method": "r²SCAN", "program": "dft", "energy_above_hull_meV_per_atom": 49, "magnetic_order": "ferrimagnetic"}, "notes_on_the_results": {"notes": ["The plasma frequency is 2.47 eV in the ab plane and 1.87 along c, with a root mean square of 2.29.", "The resistivity times λ is 18.8 × 10⁻¹⁶ Ω m² in the ab plane and 31.9 along c, with a harmonic mean of 21.8.", "The mean plasma frequency is 1.82 eV for the majority spin and 1.38 eV for the minority spin, which add in squares. In these sums the two spins have 0.48 and 0.18 states per eV and atom, with root-mean-square velocities of 1.97 and 2.44 × 10⁵ m/s. With one relaxation time, the current's spin polarisation is 27%, in favour of the majority spin."]}, "run_times": {"this_property": ["r²SCAN single point with band energies, 3 runs (16 atoms, 392 k-points, spin-polarised): from 1.9 min (bands at 98 k-points) to 8.0 min (bands at 234 k-points) on 4 vCPUs (Intel Xeon), summing to 13 min.", "r²SCAN single point with band energies, 2 runs (16 atoms, 392 k-points, bands at 320 k-points, spin-polarised): 74 s to 2.4 min each on 16 vCPUs.", "BoltzTraP2, band interpolation and Boltzmann transport, 3 runs (16 atoms, 21 bands): from 9 s (45 irreducible k-points) to 12 s (98 irreducible k-points) on 4 vCPUs (AMD EPYC), summing to 31 s.", "Together these used 1.8 vCPU-hours."]}}